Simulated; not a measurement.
{"formula": "Cu2CdGeTeSe3", "space_group": "Cm", "property": "point defect", "of": {"defect": "interstitial H"}, "method": {"name": "r²SCAN+rVV10 supercell at one k-point, searched from several starting structures in PBEsol, corrected for its size, and set against HSE06's band edges", "program": "VASP 6.6.1, with our DFT code for the band edges and the permittivity, and pydefect 0.10.1 for the correction", "known_error": "Hydrogen's levels were 0.07 eV from measured ones on average in eight semiconductors; formation energies were 0.5 eV off for Schottky and Frenkel pairs, nearly all in halides, and a like calculation of neutral oxygen vacancies was 0.8 eV off."}, "notes": ["H₂ is taken as no richer than at 1000 K and 1 bar, and all else is at 0 K.", "Only its likeliest places were calculated, so a lower one may have been missed. Only the nearest neighbours are listed, so longer bonds may be left out.", "The remaining notes are on the crystal's structure and ground state.", "The ground state's two gaps alone don't show whether spin–orbit coupling has inverted the bands.", "r²SCAN+rVV10 puts Cu's and Ag's filled d levels too high, so such a compound's gap is typically 0.6 to 1.1 eV too narrow, and can close."], "caution": "Some of these results are doubtful; see the notes after them.", "values": {"host_band_gap_eV": 0.8, "stable_charges": [1, -1], "transition_levels": [{"charges": "+1/-1", "above_valence_band_eV": 0.58, "below_conduction_band_eV": 0.21}], "formation_energy_with_fermi_level_at_valence_band_top_eV": {"+1": 1.23, "-1": 2.39}, "formation_energy_with_fermi_level_in_mid_gap_eV": 1.62, "growth_for_these_energies": {"favours_the_defect": "most", "chemical_potentials_from_elements_at_0_K_eV": {"H": -0.71}, "in_equilibrium_with": ["H₂ gas at 1000 K and 1 bar"]}}, "structure": {"cell": {"a": 8.29, "b": 8.259, "c": 6.937, "beta": 125.91}, "sites": [["Cu", "4b", 0, 0.2365, 0], ["Cd", "2a", 0.4921, 0, 0.4749], ["Ge", "2a", 0.978, 0, 0.4824], ["Te", "2a", 0.3632, 0, 0.7678], ["Se", "2a", 0.8868, 0, 0.7536], ["Se", "4b", 0.3545, 0.2704, 0.2157]], "relaxed_in": "r²SCAN+rVV10", "starting_structure": "a calculated one from the Open Quantum Materials Database"}, "ground_state": {"method": "r²SCAN+rVV10", "program": "our DFT code", "energy_above_hull_meV_per_atom": 17, "magnetic_order": "none"}, "notes_on_the_results": {"notes": ["Charges from +1 to −1 were calculated, in a supercell of 48 atoms whose images lie 10.8 Å apart. There, at one mean-value k-point, away from Γ, VASP relaxed 14 defect structures with PBEsol, and then, with r²SCAN+rVV10, the best at each charge that the defect held. A relaxation stops, often at its first step in the second functional, once it is predicted to gain under 4 meV more in the first or 8 meV in the second, and that gain is counted. One that runs out of steps may have up to 50 meV left. The size correction (after Kumagai and Oba) uses a static permittivity of 12.7 to 13.5 by axis, from our DFT code's perturbation theory with r²SCAN. That functional gives this crystal a direct gap of only 0.16 eV, so the permittivity is a rough one, from a coarse k-mesh that avoids the points of high symmetry.", "Aligned by the mean electrostatic potential, HSE06's valence-band top lies 0.48 eV below r²SCAN+rVV10's, and its conduction-band bottom 0.17 eV above r²SCAN+rVV10's, whose gap is 0.15 eV with the supercell's settings. These values leave out spin–orbit coupling, which narrows the ground state's gap by 0.07 eV. Unless it is said below, a deep level stays put while those edges move, so its depth changes by that edge's shift.", "The level (+1/−1) takes more than one electron at once (negative U), and there the charge 0 lies 0.21 eV higher by a hydrogen-like estimate.", "At a charge of +1, it has 1 Se at 1.57 Å and 1 Cu at 1.84 Å. At a charge of −1, it has 1 Ge at 1.61 Å."]}, "run_times": {"this_property": ["Our DFT code, r²SCAN single point, 2 runs (8 atoms): 12 s (60 k-points) and 26 s (200 k-points) on 4 vCPUs (AMD EPYC).", "Our DFT code, r²SCAN single point with band energies (8 atoms, 128 k-points, bands at 172 k-points): 19 s on 16 vCPUs (AMD EPYC).", "Our DFT code, r²SCAN single point with band energies (8 atoms, 128 k-points, bands at 15 k-points): 20 s on 4 vCPUs (AMD EPYC).", "Our DFT code, HSE06 single point with band energies, 2 runs (8 atoms, 75 k-points): 2.6 min (bands at 5 k-points) and 2.8 min (bands at 3 k-points) on 16 vCPUs (AMD EPYC).", "Our DFT code, HSE06 single point (8 atoms, 75 k-points): 73 s on 16 vCPUs (AMD EPYC).", "Our DFT code, r²SCAN single point with band energies (8 atoms, 100 k-points, bands at 4 k-points): 16 s on 4 vCPUs (AMD EPYC).", "Our DFT code, r²SCAN DFPT permittivity and Born charges with their ground state (8 atoms, 45 k-points): 3.2 min on 16 vCPUs (AMD EPYC).", "Our DFT code, r²SCAN DFPT Γ-point phonons with their ground state (8 atoms, 45 k-points): 16 min on 16 vCPUs (AMD EPYC).", "pydefect, finite-size charge corrections, 14 runs: 2 to 3 s each on 4 vCPUs (AMD EPYC), summing to 29 s.", "Its runs, timed or not, include those on the perfect crystal, and any on an element, but not those behind its hull of competing phases."]}}